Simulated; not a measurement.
{"formula": "Sn2Nb2O7", "space_group": "C2/m", "property": "Seebeck coefficient against doping and temperature", "of": {"carriers": "electrons"}, "method": {"name": "Boltzmann equation at a constant relaxation time, on r²SCAN's bands with spin–orbit coupling", "program": "The DFT code and BoltzTraP2 26.3.1", "known_error": "In our only tests with gaps over 1 eV in r²SCAN, on three oxides and TiCoSb, whose gaps reach 2.2 eV, it fell short of all 14 measured coefficients, typically by a third."}, "notes": ["BoltzTraP2 interpolated the bands from 320 k-points that symmetry leaves distinct, and misses further points near the edges by about 1 meV.", "Each mass is that of one parabolic band with as many electrons and the same conductivity or Seebeck coefficient.", "The values without an axis are for grains of all orientations side by side. In so low a symmetry the axes are the conductivity's principal ones, which are found anew at each doping and temperature.", "While one sign of carrier conducts, the coefficient depends on how the relaxation time changes with energy, and not on its length. The second set of values has scattering in proportion to the density of states, which in doped crystals missed measurements by more, nearly always falling short, and sometimes had the wrong sign.", "Doping only moves the Fermi level in the static crystal's bands, which is crude at 10²¹ per cm³. Phonon drag and polarons are left out, and whether the crystal can be so doped or so heated isn't calculated.", "The remaining notes are on the crystal's structure and ground state.", "The gap in r²SCAN is typically 20 to 30% too narrow, by our tests."], "caution": "Some of these results are doubtful; see the notes after them.", "values": {"net_doping_per_cm3": [1e+18, 1e+19, 1e+20, 1e+21], "seebeck_coefficient_microvolt_per_K": {"300 K": [-622, -425, -239, -104], "600 K": [-744, -546, -351, -174], "900 K": [-800, -602, -404, -213]}, "seebeck_coefficient_with_scattering_by_density_of_states_microvolt_per_K": {"300 K": [-534, -337, -151, -24], "600 K": [-646, -448, -253, -85], "900 K": [-715, -517, -320, -137]}, "seebeck_coefficient_by_axis_microvolt_per_K": {"best conducting": {"300 K": [-629, -432, -246, -108], "600 K": [-748, -550, -354, -174], "900 K": [-800, -601, -404, -211]}, "second": {"300 K": [-618, -421, -234, -92], "600 K": [-738, -540, -345, -170], "900 K": [-799, -601, -404, -215]}, "third": {"300 K": [-615, -418, -234, -115], "600 K": [-749, -551, -356, -179], "900 K": [-801, -603, -406, -214]}}, "conductivity_over_relaxation_time_1e18_per_ohm_m_s": {"300 K": [0.02, 0.2, 1.9, 15], "600 K": [0.014, 0.14, 1.4, 12], "900 K": [0.011, 0.11, 1.1, 9.6]}, "conductivity_over_relaxation_time_by_axis_1e18_per_ohm_m_s": {"best conducting": {"300 K": [0.024, 0.24, 2.4, 21], "600 K": [0.019, 0.19, 1.8, 16], "900 K": [0.014, 0.14, 1.4, 13]}, "second": {"300 K": [0.022, 0.21, 2.1, 16], "600 K": [0.015, 0.15, 1.5, 12], "900 K": [0.011, 0.11, 1.1, 9.6]}, "third": {"300 K": [0.013, 0.13, 1.2, 9.7], "600 K": [0.0095, 0.095, 0.93, 8.2], "900 K": [0.0072, 0.072, 0.71, 6.5]}}, "fermi_level_above_the_conduction_band_bottom_eV": {"300 K": [-0.12, -0.06, 0.01, 0.11], "600 K": [-0.31, -0.19, -0.07, 0.07], "900 K": [-0.54, -0.36, -0.18, 0.01]}, "conductivity_mass_in_electron_masses": {"300 K": [1.4, 1.4, 1.5, 1.8], "600 K": [2.0, 2.0, 2.0, 2.3], "900 K": [2.6, 2.6, 2.7, 3.0]}, "seebeck_mass_in_electron_masses": {"300 K": [2.7, 2.7, 2.9, 3.8], "600 K": [3.5, 3.5, 3.5, 3.8], "900 K": [3.6, 3.6, 3.6, 3.6]}, "highest_power_factor_over_relaxation_time_1e10_W_per_m_K2_s": {"300 K": 17, "600 K": 37, "900 K": 43}, "doping_at_that_power_factor_per_cm3": {"300 K": 8e+20, "600 K": 1e+21, "900 K": 1e+21}, "seebeck_coefficient_at_that_power_factor_microvolt_per_K": {"300 K": -117, "600 K": -174, "900 K": -213}, "gap_of_these_bands_eV": 1.91}, "structure": {"cell": {"a": 8.043, "b": 7.209, "c": 5.433, "beta": 93.94}, "sites": [["Sn", "4g", 0, 0.2641, 0], ["Nb", "4i", 0.2417, 0, 0.5007], ["O", "2c", 0, 0, 0.5], ["O", "4i", 0.3871, 0, 0.7972], ["O", "8j", 0.1977, 0.3111, 0.7021]], "relaxed_in": "r²SCAN", "starting_structure": "a calculated one from the Alexandria database"}, "ground_state": {"method": "r²SCAN", "program": "dft", "energy_above_hull_meV_per_atom": 100, "magnetic_order": "none"}, "notes_on_the_results": {"notes": ["The bands have a gap of 1.91 eV, against a gap of 1.92 eV without spin–orbit coupling.", "Within 0.3 eV of their bottom, the conduction bands have minima at a point near k = (0.39, 0, 0.21) (2 valleys), at the zone-boundary point k = (1, 0, −0.5) (one valley, 0.05 eV higher), at the zone-boundary point k = (0.5, 0.5, −0.5) (2 valleys, 0.10 eV higher), at a point near k = (0.39, 0, 0.38) (2 valleys, 0.18 eV higher) and further off at other points. Here k is in the reciprocal axes of the conventional cell. Valleys with a barrier of under 15 meV between them count as one.", "The highest power factor is sought among the dopings of 10¹⁷ to 10²¹ per cm³ that give the coefficient the carriers' own sign, and leave the Fermi level within 0.5 eV of the gap. At 600 and 900 K it is still rising at one of those limits."]}, "run_times": {"this_property": ["r²SCAN+SOC single point with band energies, 3 runs (11 atoms, 72 k-points): from 15 s (bands at 49 k-points) to 36 s (bands at 229 k-points) on 16 vCPUs (AMD EPYC), summing to 67 s.", "BoltzTraP2, band interpolation and Boltzmann transport (11 atoms, 8 bands, 320 irreducible k-points): 7 s on 4 vCPUs (AMD EPYC).", "BoltzTraP2, band interpolation and search for valleys (11 atoms, 8 bands, 320 irreducible k-points): 4 s on 4 vCPUs (AMD EPYC).", "Together these used 19 vCPU-minutes."]}}